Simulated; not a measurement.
{"formula": "K3Ce3PaS8", "space_group": "R-3m", "property": "orbital make-up of the electronic states", "method": {"name": "r²SCAN+rVV10, with Löwdin's projections of the states", "program": "our DFT code", "known_error": "In our tests on 61 crystals, our DFT code and VASP agreed within 0.05 eV on a centre and 1 point on a share nine times in ten, but another choice of orbitals often changes a share by 10 to 60% of itself, and typically moves a centre by 0.1 eV, or by 0.3 for an early metal's d and 0.7 for a metal's p."}, "notes": ["Our DFT code projects the states on free atoms' orbitals, made orthogonal by Löwdin's method, and our own script averages over energy, so counts and shares are approximate.", "A shell's centre is the mean energy of the middle 80% of its filled states, over all its element's atoms, and its marks are the means around their 10% and 90% points. Its count includes its share of the bonds, so a formally empty shell has one too.", "Energies are from the valence-band top, and states are counted down to −12 eV, or −17 for K 3p, Ce 5d, Pa 6d and S 3p. A shell may have gaps between its marks, so its centre is a mean and needn't be a level. Weight in a distant band can pull a mark far out, and the centre too.", "In reality the 5f states of Pa are much changed by spin–orbit coupling and by correlation, which are left out, so their figures are only a rough guide.", "The shares of the highest filled and the lowest empty state are means over any states that are degenerate with them. Those within 0.3 eV can differ, since a flatter band nearby can outweigh that state.", "The rest of the states lies in shells that aren't named, such as most elements' outer s, or in no orbital, as between the atoms. Most metals' empty p shells aren't projected on, so their neighbours' counts and shares take in part of that weight.", "The d shells of Ce and Pa are wide enough to take in part of the neighbours' states, so their weight in the filled states can be too high.", "These states are calculated without spin–orbit coupling, which would split Ce 4f.", "The remaining notes are on the crystal's structure and ground state.", "Few compounds of Pa have been made, so a missing competing phase is likelier than usual.", "r²SCAN leaves the 4f electron of trivalent Ce at the Fermi level, which can make an insulator a metal. A partly filled 4f shell has several states in r²SCAN, and a calculation can end in one that is up to 0.1 eV per atom above the lowest.", "A partly filled 5f shell has several states in r²SCAN, and a calculation can end in one that is up to 0.1 eV per atom above the lowest, with another gap and another ranking of the magnetic orders.", "r²SCAN puts the filled 5f levels of protactinium too high and the empty ones too low, so the real gap may be much wider than r²SCAN's.", "With spin–orbit coupling a gap in r²SCAN+rVV10 is usually too narrow, so it needn't be nearer the real one than the gap without.", "r²SCAN+rVV10 can choose the wrong magnetic order, or give one to a crystal that really has none."], "caution": "The crystal's structure or ground state is in some doubt; see the notes after the results.", "structure": {"cell": {"a": 8.374, "c": 21.923}, "sites": [["K", "9d", 0.5, 0, 0.5], ["Ce", "9e", 0.5, 0, 0], ["Pa", "3a", 0, 0, 0], ["S", "6c", 0, 0, 0.2637], ["S", "18h", 0.1598, 0.8402, 0.0672]], "relaxed_in": "r²SCAN+rVV10", "starting_structure": "a calculated one from the Alexandria database"}, "values": {"filled_shells": {"K 3p": {"electrons_per_atom": 6.0, "centre_eV": -14.72, "lower_mark_eV": -14.8, "upper_mark_eV": -14.5}, "Ce 5d": {"electrons_per_atom": 1.7, "centre_eV": null, "lower_mark_eV": null, "upper_mark_eV": -3.1}, "Ce 4f": {"electrons_per_atom": 1.2, "centre_eV": -0.6, "lower_mark_eV": -2.8, "upper_mark_eV": -0.3}, "Pa 6d": {"electrons_per_atom": 2.4, "centre_eV": null, "lower_mark_eV": null, "upper_mark_eV": -3.4}, "Pa 5f": {"electrons_per_atom": 1.8, "centre_eV": -1.34, "lower_mark_eV": -3.3, "upper_mark_eV": 0.0}, "S 3p": {"electrons_per_atom": 4.7, "centre_eV": -3.4, "lower_mark_eV": -4.3, "upper_mark_eV": -2.6}}, "shares_within_0.3_eV_of_the_valence_band_top_percent": {"Ce 4f": 49, "Pa 5f": 48, "Ce 5d": 1, "the rest": 1}, "shares_within_0.3_eV_of_the_conduction_band_bottom_percent": {"Ce 4f": 77, "Pa 5f": 9, "Ce 5d": 7, "Pa 6d": 2, "S 3p": 2, "the rest": 2}, "shares_of_the_highest_filled_state_percent": {"Pa 5f": 93, "Ce 4f": 6}, "shares_of_the_lowest_empty_state_percent": {"Ce 5d": 53, "Pa 6d": 24, "S 3p": 11, "the rest": 12}, "other_spins_edge_below_the_valence_band_top_eV": 2.44, "other_spins_edge_above_the_conduction_band_bottom_eV": 0.22, "top_and_bottom_have_opposite_spins": false}, "ground_state": {"method": "r²SCAN+rVV10", "program": "our DFT code", "energy_above_hull_meV_per_atom": 30, "magnetic_order": "ferromagnetic", "kind_of_order_is_decided_in_this_method": false}, "notes_on_the_results": {"notes": ["Part of Ce 5d lies far down, among the s bands, which pull its lower mark down to −12.9 eV, and can pull its centre too, which comes out at −4.66 eV, so neither is given as a value.", "Part of Pa 6d lies far down, among the s bands, which pull its lower mark down to −13.2 eV, and can pull its centre too, which comes out at −5.43 eV, so neither is given as a value.", "The highest energy at which K 3p holds most of the states is −14.61 eV, and the next band begins 0.95 eV above that.", "The remaining notes are on the crystal's structure and ground state.", "The ground state's moments on protactinium are the spins alone, without the orbital moments that spin–orbit coupling brings. The real moments on protactinium, and their order, may be quite different, or they may vanish.", "The magnetic order is undecided, since the lowest states are too close to rank with confidence.", "The magnetic order is in doubt, since the runs that ranked the orders may have filled the orbitals differently."]}, "run_times": {"this_property": ["Our DFT code, r²SCAN+rVV10 single point with density of states (15 atoms, 5×5×5 k-mesh, 8×8×8 k-mesh for the density of states, spin-polarised): 3.1 min on 16 vCPUs (AMD EPYC)."]}}